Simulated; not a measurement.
{"formula": "La2Cu2O2TeSe", "space_group": "P4mm", "property": "relaxed structure and formation energy", "method": {"name": "r²SCAN", "program": "dft", "known_error": "On compounds other than oxides and halides in our tests, it missed measured formation enthalpies by 0.06 eV per atom and volumes by 1.6% on average. Its competing phases and elements may have used any of our builds. Put on one zero, their energies agreed within 0.13 meV per atom in nine of ten, but about one magnetic run in fifty ended in another state."}, "notes": ["The values with spin–orbit coupling rest on a further run, with no atom moved. All the others leave it out.", "The hull is built from a list of measured and predicted phases of these elements, in the same method. Most of those were relaxed by a learned potential and then loosely by DFT, which in a few left the potential's cell as it was.", "In our tests the cohesive energies of 22 transition metals missed by 0.4 eV per atom on average, and a compound carries its elements' errors in proportion.", "A label such as La1 counts that element's sites, in the structure's order.", "Our list of phases has no other structure of this formula, so none was compared.", "r²SCAN binds monovalent Cu in oxides too weakly against divalent Cu and the metal, by about 0.1 eV for each Cu atom in our test against measurement. So it makes Cu₂O unstable against CuO and Cu, though the real one is stable.", "r²SCAN puts Cu's and Ag's filled d levels too high, so such a compound's gap is typically 0.6 to 1.1 eV too narrow, and can close.", "With spin–orbit coupling a gap in r²SCAN is usually too narrow, so it needn't be nearer the real one than the gap without."], "caution": "Some of these results are doubtful; see the notes after them.", "structure": {"cell": {"a": 4.117, "c": 9.111}, "sites": [["La", "1a", 0, 0, 0], ["La", "1b", 0.5, 0.5, 0.2658], ["Cu", "2c", 0.5, 0, 0.6597], ["O", "2c", 0.5, 0, 0.134], ["Te", "1a", 0, 0, 0.4768], ["Se", "1b", 0.5, 0.5, 0.8172]], "relaxed_in": "r²SCAN", "before_relaxation": {"source": "a calculated one from the Open Quantum Materials Database", "space_group": "P4mm", "cell": {"a": 4.12, "c": 9.016}, "sites": [["La", "1a", 0, 0, 0], ["La", "1b", 0.5, 0.5, 0.2675], ["Cu", "2c", 0.5, 0, 0.6589], ["O", "2c", 0.5, 0, 0.1349], ["Te", "1a", 0, 0, 0.4742], ["Se", "1b", 0.5, 0.5, 0.82]]}}, "values": {"formation_energy_eV_per_atom": -2.149, "energy_above_hull_meV_per_atom": 9, "cohesive_energy_eV_per_atom": 5.41, "band_gap_eV": 1.62, "gap_is_direct": true, "least_direct_gap_eV": 1.62, "density_g_per_cm3": 6.92, "volume_Å3_per_atom": 19.3, "magnetic_order": "none", "formation_energy_with_spin_orbit_eV_per_atom": -2.146, "band_gap_with_spin_orbit_eV": 1.49, "least_direct_gap_with_spin_orbit_eV": 1.49, "dimensions_of_bonding": 3, "is_polar": true, "nearest_neighbours_Å": {"La–O": 2.38, "Cu–Se": 2.51, "Cu–Te": 2.65}, "neighbours": {"La1": "4 O at 2.39 Å and 4 Se at 3.35 Å", "La2": "4 O at 2.38 Å and 4 Te at 3.49 Å [LaO₄Te₄ square antiprism]", "Cu": "2 Se at 2.51 Å, 2 Te at 2.65 Å and 4 Cu at 2.91 Å [CuSe₂Te₂ tetrahedron, angles 102 to 111°]", "O": "4 La (2 at 2.38 and 2 at 2.39 Å)", "Te": "4 Cu at 2.65 Å and 4 La at 3.49 Å", "Se": "4 Cu at 2.51 Å and 4 La at 3.35 Å"}, "shortest_distances_of_other_pairs_Å": {"La–Cu": 3.72, "La–La": 3.79}, "lowest_mixture_of_other_formulas": [{"formula": "LaCuOSe", "space_group": "P4/nmm", "share_of_atoms": 0.5, "formation_energy_eV_per_atom": -2.223, "structure_is_from": "the Materials Project"}, {"formula": "La2O2Te", "space_group": "I4/mmm", "share_of_atoms": 0.312, "formation_energy_eV_per_atom": -3.302, "structure_is_from": "the Materials Project"}, {"formula": "Cu7Te4", "space_group": "P-3m1", "share_of_atoms": 0.172, "formation_energy_eV_per_atom": -0.081, "structure_is_from": "OQMD"}, {"formula": "Cu", "share_of_atoms": 0.016}], "energy_above_that_mixture_meV_per_atom": 9}, "notes_on_the_results": {"notes": ["A learned potential took the relaxation's first steps, and DFT finished it. Its relaxation looked for no distortion of lower symmetry, except any that an order of spins or orbitals brings. A separate calculation of its harmonic phonons, in the same method, gave an imaginary mode. That may mean that the crystal would distort at 0 K. These values are for the structure as given.", "Through its 4 O and 4 Se, La1 shares faces with 4 La, edges with 4 La and 4 Cu, and corners with 4 La and 8 Cu. Through its 4 O and 4 Te, La2 shares faces with 4 La, edges with 4 La and 4 Cu, and corners with 4 La and 8 Cu. Through its 2 Te and 2 Se, Cu shares edges with 4 La and 4 Cu, and corners with 8 La and 4 Cu (Cu–Te/Se–Cu 102 to 110°).", "The formation energy is relative to double hcp La, fcc Cu, O₂ molecules, trigonal Te and trigonal Se.", "No moments survive from a start with parallel spins.", "The band gap is direct, at Γ."]}, "run_times": {"relaxation_and_ground_state": ["The learned potential PET-MAD, first guess at the structure, which DFT may not use (8 atoms): 16 s on 4 vCPUs (AMD EPYC).", "r²SCAN single point, 3 runs (8 atoms): from 11 s (75 k-points) to 15 s (256 k-points) on 4 vCPUs (AMD EPYC), summing to 41 s.", "r²SCAN relaxation (8 atoms, 64 k-points, 5 steps): 11 s on 4 vCPUs (AMD EPYC).", "r²SCAN single point with band energies, 2 runs (8 atoms, 64 k-points): 11 s (bands at 3 k-points) and 15 s (bands at 63 k-points) on 4 vCPUs (AMD EPYC).", "r²SCAN+SOC single point with band energies (8 atoms, 75 k-points, bands at 9 k-points): 29 s on 4 vCPUs (AMD EPYC).", "r²SCAN+SOC single point with band energies (8 atoms, 75 k-points, with a search for the band edges over many further k-points): 10 s on 16 vCPUs (AMD EPYC).", "Together these used 11 vCPU-minutes."]}}